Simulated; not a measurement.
{"material": "amorphous Bi₆₃Ti₂₄Ge₁₃ oxide", "family": "optical oxide films and glasses", "design": {"base": "Bi", "second": "Ge", "second_percent": 13, "third": "Ti", "third_percent": 24, "fourth": null, "fourth_percent": 0}, "nominal_atomic_percent": {"Bi": 23.46, "Ge": 4.84, "O": 62.76, "Ti": 8.94}, "method": "One cell of this glass, which learned potentials quenched from the melt and DFT then relaxed. One cell's values scatter about the glass's. Springs kept the hot anions from pairing. So fast a quench leaves more disorder than a real glass has, and the composition may really crystallise or unmix. VASP then calculated the cells in r²SCAN+rVV10 at one k-point, without spin. A cell counts as relaxed if no force is over 0.15 eV/Å. A learned potential proposes how the ions follow a strain or a field, and directions in which it slides are pinned. That can leave one cell's modulus a fifth too high. The moduli are Voigt's averages, an upper bound. Neighbours are counted within 1.32 times the cation's usual distance to its three nearest anions, and their means are over the cations. The mean bond length averages each kind of bond's median. The formation energy is from the elements' crystals and molecules, whose runs had their own cutoff and k-meshes, with no correction. The electrons' responses are plain r²SCAN's. ε∞ and the Born charges are from our DFT code, by perturbation theory on a 3×3×3 mesh, and the ions' part of κ from its r²SCAN+rVV10 forces at one k-point. For the charges and the ions' part, our DFT code first relaxed each cell's atoms and volume again, in r²SCAN+rVV10. ε∞, the other values and any relaxed structure shown are of the cells as VASP had relaxed them. The spectrum is VASP's, of independent electrons on a 2×2×2 mesh, with the empty bands raised by HSE06's shift. Tauc's line is fitted where α is 30,000 to 200,000 per cm, and no gap is given where it ends well below the cells' lowest transitions. The index is at 633 nm, from our DFT code's ε∞, with that spectrum's dispersion.", "check_against_measurements": {"summary": "Against measurements on dense films and bulk glasses of oxides and oxynitrides, this method's mean error, and its root-mean-square error in a change, were: density 1% low and 5% (45 cases); Young's modulus 18% low and 21% (29 cases); index 1% high and 3% (34 cases); dielectric constant κ 3% low and 37% (76 cases); Tauc gap 13% low and 23% (31 cases, and 1 with no value). Over amorphous materials of all sorts, they were 1% high and 2% for 50 bond lengths, and 1% high and 13% for 53 coordination numbers. No formation energy or thermal conductivity was compared. Those cases had ε∞, the Born charges and the forces from VASP, so the index and κ with our DFT code's haven't been compared with measurements.", "properties": {"density": {"bar": "met", "least_change_taken_as_resolved": "12%"}, "Young's modulus": {"bar": "missed, with an error in a change of 21% (23% among films), against a bar of 11% and 64% for predicting no change", "least_change_taken_as_resolved": "26%"}, "refractive index": {"bar": "missed, with an error in a change of 4.1% among films, against a bar of 3.5% and 19% for predicting no change", "least_change_taken_as_resolved": "7%"}, "dielectric constant κ": {"bar": "missed, with an error in a change of 37% (45% among films), against a bar of 15% and 90% for predicting no change", "least_change_taken_as_resolved": "57%"}, "Tauc gap": {"bar": "missed, with an error in a change of 23%, against a bar of 9% and 39% for predicting no change", "least_change_taken_as_resolved": "26%"}, "mean bond length": {"bar": "missed, with an error in a change of 2.7% among films, against a bar of 2% and 22% for predicting no change", "least_change_taken_as_resolved": "4%"}, "mean coordination number": {"bar": "missed, with an error in a change of 13% (15% among films), against a bar of 10% and 69% for predicting no change", "least_change_taken_as_resolved": "17%"}}}, "atoms_in_the_cell": {"Bi": 24, "Ge": 5, "O": 64, "Ti": 9}, "density_g_per_cm3": 7.268, "youngs_modulus_gpa": 62.142, "mean_coordination": 5.184, "mean_bond_length_angstrom": 2.16, "formation_energy_ev_per_atom": -1.922, "static_dielectric_constant": 30.721, "refractive_index": 2.328, "tauc_gap_ev": 3.641, "bulk_modulus_gpa": 52.693, "shear_modulus_gpa": 23.838, "electronic_dielectric_constant": 5.085, "hse06_gap_between_levels_at_gamma_ev": 3.467, "failures": [], "structure_from_the_learned_potential": {"cubic_cell_side_angstrom": 11.744, "positions_angstrom": {"Bi": [[7.176, 4.572, 2.122], [2.789, 10.091, 2.69], [3.981, 8.849, 10.706], [1.584, 9.02, 8.27], [7.733, 3.928, 5.64], [10.89, 4.751, 3.813], [0.414, 11.575, 10.078], [5.373, 5.508, 10.044], [10.096, 2.448, 7.812], [1.272, 7.484, 5.01], [4.126, 4.791, 3.834], [2.55, 0.7, 7.259], [9.791, 7.843, 6.967], [1.693, 1.832, 3.742], [11.178, 3.152, 11.666], [7.966, 8.786, 10.017], [6.229, 1.82, 8.764], [7.921, 10.555, 2.773], [7.967, 10.939, 6.362], [1.66, 6.37, 1.116], [11.712, 10.722, 5.342], [5.454, 8.024, 1.739], [5.778, 8.062, 5.284], [5.482, 1.037, 3.734]], "Ge": [[8.901, 4.973, 9.907], [10.812, 8.663, 1.404], [9.666, 1.651, 3.395], [11.478, 0.135, 1.474], [11.158, 7.263, 10.327]], "O": [[8.677, 9.358, 8.124], [3.532, 0.228, 3.564], [6.724, 11.19, 4.462], [10.124, 6.159, 9.423], [11.306, 8.514, 9.133], [1.305, 0.725, 5.419], [3.363, 8.12, 1.047], [8.433, 2.893, 3.425], [11.174, 2.389, 3.88], [5.395, 0.007, 9.806], [6.254, 0.254, 1.923], [5.452, 4.128, 0.012], [10.525, 6.885, 4.653], [5.09, 10.202, 0.303], [10.165, 1.575, 10.653], [1.938, 1.189, 9.414], [9.252, 9.278, 5.443], [8.502, 10.602, 10.972], [5.475, 6.017, 2.514], [8.469, 5.952, 3.071], [7.127, 1.319, 11.307], [10.843, 4.218, 6.759], [8.309, 0.784, 8.769], [0.126, 5.076, 1.991], [0.767, 0.854, 0.266], [5.314, 7.144, 11.279], [7.183, 8.601, 3.641], [3.136, 7.748, 6.124], [5.949, 0.323, 7.276], [6.1, 3.224, 6.803], [10.033, 1.168, 1.672], [1.21, 6.225, 6.91], [1.23, 2.601, 7.368], [7.457, 5.934, 10.03], [9.322, 0.061, 4.033], [5.974, 9.196, 9.382], [3.622, 2.965, 5.321], [0.865, 10.967, 7.535], [9.386, 4.296, 11.436], [2.641, 4.507, 7.898], [0.327, 3.517, 9.742], [7.863, 6.981, 5.625], [0.908, 6.584, 10.907], [0.121, 8.689, 6.359], [3.671, 7.034, 8.915], [1.1, 4.411, 4.822], [9.615, 8.708, 2.642], [6.095, 3.918, 3.928], [1.769, 10.006, 10.257], [3.594, 3.549, 2.181], [8.756, 2.175, 6.189], [3.632, 10.312, 7.994], [2.811, 3.679, 10.861], [4.012, 2.482, 8.333], [1.594, 9.631, 4.432], [6.232, 9.596, 6.659], [0.651, 11.735, 2.939], [4.566, 5.454, 6.504], [11.043, 10.322, 0.81], [4.388, 8.892, 3.495], [4.264, 1.377, 0.321], [8.66, 3.805, 8.622], [0.628, 8.051, 1.922], [10.207, 7.813, 11.726]], "Ti": [[5.35, 10.526, 8.221], [2.019, 3.087, 9.222], [4.264, 3.622, 6.87], [5.601, 0.217, 0.011], [3.149, 6.363, 7.366], [8.81, 7.466, 4.086], [3.979, 3.172, 0.416], [8.599, 0.614, 10.536], [0.886, 4.336, 6.646]]}}, "structure_relaxed_by_dft": {"cubic_cell_side_angstrom": 11.601, "positions_angstrom": {"Bi": [[7.117, 4.502, 2.047], [2.729, 9.988, 2.593], [3.848, 8.71, 10.569], [1.54, 8.907, 8.134], [7.691, 3.903, 5.551], [10.691, 4.72, 3.704], [0.378, 11.446, 9.939], [5.339, 5.442, 9.874], [9.996, 2.349, 7.731], [1.184, 7.384, 4.869], [4.065, 4.758, 3.787], [2.513, 0.684, 7.159], [9.65, 7.732, 7.014], [1.724, 1.841, 3.66], [11.033, 3.145, 11.594], [7.733, 8.682, 10.068], [6.214, 1.826, 8.658], [7.868, 10.389, 2.697], [7.854, 10.869, 6.273], [1.746, 6.252, 1.095], [11.499, 10.609, 5.218], [5.46, 7.967, 1.704], [5.536, 7.961, 5.216], [5.454, 1.08, 3.699]], "Ge": [[8.819, 4.925, 9.767], [10.728, 8.519, 1.395], [9.524, 1.589, 3.349], [11.294, 0.096, 1.433], [11.091, 7.162, 10.208]], "O": [[8.497, 9.235, 8.175], [3.487, 0.266, 3.493], [6.639, 11.024, 4.406], [10.168, 5.975, 9.291], [11.128, 8.466, 9.049], [1.238, 0.747, 5.348], [3.337, 7.982, 1.099], [8.28, 2.819, 3.379], [11.046, 2.358, 3.688], [5.406, 11.586, 9.659], [6.272, 0.299, 1.876], [5.46, 4.089, 0.045], [10.527, 6.808, 4.599], [4.938, 10.069, 0.325], [10.045, 1.561, 10.537], [1.928, 1.2, 9.323], [9.119, 9.106, 5.419], [7.811, 10.618, 11.163], [5.44, 5.962, 2.496], [8.453, 5.854, 3.055], [7.03, 1.574, 11.08], [10.646, 4.157, 6.612], [8.24, 0.702, 8.723], [0.056, 5.058, 1.848], [0.752, 0.891, 0.297], [5.317, 7.047, 11.162], [7.113, 8.426, 3.619], [3.182, 7.726, 6.054], [5.882, 0.335, 7.124], [6.026, 3.255, 6.731], [9.773, 1.026, 1.624], [1.194, 6.178, 6.805], [1.181, 2.583, 7.29], [7.437, 6.004, 9.726], [9.235, 0.001, 4.042], [5.8, 9.014, 9.27], [3.565, 2.872, 5.215], [0.805, 10.871, 7.495], [9.188, 4.279, 11.347], [2.622, 4.465, 7.803], [0.319, 3.53, 9.671], [7.873, 6.737, 5.629], [1.077, 6.644, 10.724], [0.121, 8.597, 6.301], [3.759, 6.88, 8.798], [1.11, 4.345, 4.73], [9.581, 8.637, 2.67], [6.02, 3.862, 3.885], [1.764, 9.895, 10.167], [3.568, 3.428, 2.153], [8.625, 2.044, 6.114], [3.55, 10.198, 7.881], [2.82, 3.71, 10.746], [3.97, 2.458, 8.261], [1.565, 9.517, 4.357], [6.121, 9.46, 6.58], [0.596, 11.511, 2.904], [4.46, 5.382, 6.282], [10.869, 10.159, 0.679], [4.36, 8.818, 3.477], [4.308, 1.329, 0.255], [8.534, 3.715, 8.522], [0.71, 7.968, 1.91], [10.098, 7.596, 0.02]], "Ti": [[5.277, 10.387, 8.096], [2.009, 3.086, 9.137], [4.2, 3.554, 6.772], [5.665, 0.14, 11.593], [3.123, 6.306, 7.241], [8.696, 7.388, 4.13], [3.996, 3.1, 0.4], [8.436, 0.656, 10.521], [0.84, 4.29, 6.538]]}}, "run_times": ["r²SCAN response to a field in our DFT code, 8 runs (102 atoms): 34 to 42 s each on one H100.", "r²SCAN+rVV10 relaxation in our DFT code, 4 runs (102 atoms): 81 to 450 s each on 8 vCPUs (AMD EPYC, Intel Xeon).", "r²SCAN+rVV10 force constants in our DFT code, along moves proposed by the learned potential PET-MAD-S 1.6, 4 runs (102 atoms): 154 to 238 s each on 8 vCPUs (AMD EPYC, Intel Xeon)."]}